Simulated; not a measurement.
{"formula": "MnNbMoO6", "space_group": "P4_2nm", "property": "dielectric response", "method": {"name": "r²SCAN+U (U = 1.7 eV on Mn and 2.7 eV on Mo) finite displacements for the vibrations and the Born charges, by forces and Berry phases, and HSE06 perturbation theory for the electronic permittivity, at 0 K, in its magnetic order", "program": "dft", "known_error": "In our tests of this method on magnetic insulators in which HSE06 gave a value, most of them with a U, the electronic permittivity was typically 5% from the measured one (12 crystals, whose mean errors reached 10%), and the static one typically 7% (15, many measured at room temperature, whose mean errors reached 21%), but no tested crystal had a moment on a 4d or 5d metal."}, "notes": ["Perturbation theory here doesn't take r²SCAN with spin, so the electronic permittivity is HSE06's, on the same structure.", "The indices and the reflectance, at normal incidence, hold well below the gap and above the vibrations, and the polarisability is by Clausius and Mossotti's relation. A single permittivity is a mean over directions, and the single index and the reflectance follow from the mean electronic permittivity. The principal indices are listed lowest first, and the birefringence is their spread.", "Tensors have x along a and y in the plane of a and b, and a Born tensor is that of the atom at its site's listed position, with a row for each direction of the field. An element's sites are numbered in the structure's order.", "The listed frequencies are harmonic, at Γ and transverse, with each degenerate set given once. Stability away from Γ wasn't calculated.", "The static permittivity is for a cell that keeps its shape, so it leaves out any part from a piezoelectric strain.", "The remaining notes are on the crystal's structure and ground state.", "The gap in r²SCAN+U may be too narrow, but a U on Mo or W can also open a gap in a crystal that is really a metal.", "r²SCAN+U can choose the wrong magnetic order, or give one to a crystal that really has none."], "caution": "Some of these results are doubtful; see the notes after them.", "values": {"static_permittivity": 122, "electronic_permittivity": 6.64, "ionic_permittivity": 116, "refractive_index": 2.58, "principal_refractive_indices": [2.487, 2.619, 2.619], "birefringence": 0.133, "reflectance_below_the_gap": 0.194, "electronic_polarisability_Å3_per_formula_unit": 16.2, "static_permittivity_tensor": [[166, 0, 0], [0, 166, 0], [0, 0, 34.8]], "electronic_permittivity_tensor": [[6.86, 0, 0], [0, 6.86, 0], [0, 0, 6.18]], "born_charges_e": [{"site": "Mn", "mean": 2.69, "tensor": [[2.74, -0.09, 0], [-0.09, 2.74, 0], [0, 0, 2.58]]}, {"site": "Nb", "mean": 7.88, "tensor": [[7.97, -0.73, 0], [-0.73, 7.97, 0], [0, 0, 7.72]]}, {"site": "Mo", "mean": 7.45, "tensor": [[7.62, -1.78, 0], [-1.78, 7.62, 0], [0, 0, 7.12]]}, {"site": "O1", "mean": -2.69, "tensor": [[-2.05, -0.78, -0.07], [-0.78, -2.05, -0.07], [-0.07, -0.07, -3.96]]}, {"site": "O2", "mean": -3.12, "tensor": [[-3.48, -2.08, -0.75], [-2.08, -3.48, -0.75], [-1.02, -1.02, -2.39]]}, {"site": "O3", "mean": -3.21, "tensor": [[-3.63, -2.31, 1.1], [-2.31, -3.63, 1.1], [0.89, 0.89, -2.36]]}], "infrared_active_frequencies_cm-1": [43, 126, 145, 199, 225, 243, 249, 283, 297, 297, 312, 367, 403, 405, 431, 477, 501, 547, 598, 603, 644, 808], "permittivity_that_each_adds": [72.7, 2.15, 16.2, 6.36, 0.66, 3.14, 5.24, 0.01, 0.0, 2.92, 1.3, 0.12, 0.17, 0.02, 0.01, 3.21, 0.42, 0.81, 0.09, 0.0, 0.1, 0.02], "other_optical_frequencies_cm-1": [124, 133, 205, 226, 226, 238, 309, 400, 401, 419, 448, 581, 613, 700, 826], "highest_polar_longitudinal_frequency_cm-1": 825}, "structure": {"cell": {"a": 4.697, "c": 9.436}, "sites": [["Mn", "2a", 0, 0, 0], ["Nb", "2a", 0, 0, 0.3413], ["Mo", "2a", 0, 0, 0.6666], ["O", "4c", 0.1898, 0.1898, 0.499], ["O", "4c", 0.2081, 0.2081, 0.8225], ["O", "4c", 0.215, 0.215, 0.1787]], "relaxed_in": "r²SCAN+U (U = 1.7 eV on Mn and 2.7 eV on Mo)", "starting_structure": "a calculated one from the Alexandria database"}, "ground_state": {"method": "r²SCAN+U", "program": "dft", "energy_above_hull_meV_per_atom": 52, "magnetic_order": "antiferromagnetic"}, "notes_on_the_results": {"notes": ["Those differ slightly, which adds to the error of any difference between the runs, and can by itself fail a check.", "Of the 116 that the ions add to the mean permittivity, 72.7 comes from the vibration at 43 cm⁻¹ (kinetic energy 65% Nb and 25% Mo) and 16.2 from that at 145 cm⁻¹ (63% O, 20% Mo and 11% Nb). The polar vibrations' mean frequency, weighted by what each adds and taken over inverse squares, is 53 cm⁻¹.", "The lowest optical vibration's kinetic energy is 65% Nb and 25% Mo, and the highest one's 98% O.", "Where the gap without exact exchange is narrow or closed, as it is here, HSE06's electronic permittivity can be far off.", "For comparison, the crystal was relaxed again and calculated wholly in PBEsol, with a U of 3.9 eV on Mn and 4.38 eV on Mo. Its volume there is 0.1% smaller. Its gap on the k-mesh is then 1.21 eV. That gives a mean electronic permittivity of 7.81 and a static one of 80.1, with the lowest vibration at 59 cm⁻¹. That relaxation, and any run in PBEsol with phonons or Berry phases, count in this record's times, but not in its values."]}, "run_times": {"this_property": ["r²SCAN+U finite-difference Γ-point phonons with their ground state (36 atoms, 75 k-points, spin-polarised): 22 min on 16 vCPUs (Intel Xeon).", "r²SCAN+U single point with Berry-phase polarisation, 22 runs (36 atoms, 6×6×6 k-mesh, spin-polarised): 73 s to 7.8 min each on 16 vCPUs, summing to 83 min.", "HSE06 single point (36 atoms, 32 k-points, spin-polarised): 11 min on 16 vCPUs (Intel Xeon).", "HSE06 DFPT permittivity and Born charges with their ground state (36 atoms, 32 k-points, further k-points of its own for the field's response, spin-polarised): 21 min on 32 vCPUs (Intel Xeon).", "r²SCAN+U finite-difference Γ-point phonons with their ground state (36 atoms, 243 k-points, spin-polarised): 94 min on 16 vCPUs (AMD EPYC).", "PBEsol+U single point, 2 runs (36 atoms, 32 k-points, spin-polarised): 21 to 23 s each on 4 vCPUs (AMD EPYC).", "PBEsol+U single point (36 atoms, 100 k-points, spin-polarised): 18 s on 16 vCPUs (AMD EPYC).", "PBEsol+U search for the lowest filling of the orbitals (36 atoms, 9 k-points, spin-polarised, light settings): 86 s on 4 vCPUs (AMD EPYC).", "PBEsol+U relaxation (36 atoms, 32 k-points, spin-polarised, 8 steps): 23 s on 16 vCPUs (AMD EPYC).", "PBEsol+U single point with band energies, 3 runs (36 atoms, 100 k-points, spin-polarised): from 30 s (bands at 20 k-points) to 39 s (bands at 41 k-points) on 16 vCPUs (AMD EPYC), summing to 1.7 min.", "PBEsol+U DFPT Γ-point phonons, permittivity and Born charges with their ground state (36 atoms, 75 k-points, further k-points of its own for the field's response, spin-polarised): 11 min on 16 vCPUs (Intel Xeon).", "Together these used 71 vCPU-hours."]}}